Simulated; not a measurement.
{"formula": "HgS", "space_group": "F-43m", "property": "point defect", "of": {"defect": "S vacancy"}, "method": {"name": "r²SCAN+rVV10 supercell at one k-point, searched from several starting structures in PBEsol, corrected for its size, and set against HSE06's band edges", "program": "VASP 6.6.1, with our DFT code for the band edges and the permittivity, and pydefect 0.10.1 for the correction", "known_error": "Seven anion vacancies' levels were 0.6 eV from measured ones on average; formation energies were 0.5 eV off for Schottky and Frenkel pairs, nearly all in halides, and a like calculation of neutral oxygen vacancies was 0.8 eV off; those tests had no host whose gap r²SCAN closes."}, "notes": ["The remaining notes are on the crystal's structure and ground state.", "A real form can lie above another if it is made at high pressure or temperature. DFT can also misrank two forms, as r²SCAN puts rutile above anatase, and hcp Co above bcc."], "caution": "Some of these results are doubtful; see the notes after them.", "structure": {"cell": {"a": 5.895}, "sites": [["Hg", "4a", 0, 0, 0], ["S", "4c", 0.25, 0.25, 0.25]], "relaxed_in": "r²SCAN+rVV10", "starting_structure": "a measured one from the Crystallography Open Database"}, "values": {"host_band_gap_eV": 0.39, "stable_charges": [2, 1, 0], "further_charges_may_be_stable": true, "transition_levels": [{"charges": "+2/+1", "above_valence_band_eV": 0.38, "below_conduction_band_eV": 0.01, "kind": "shallow donor"}, {"charges": "+1/0", "above_valence_band_eV": 0.39, "below_conduction_band_eV": 0.0, "kind": "shallow donor"}], "formation_energy_with_fermi_level_at_valence_band_top_eV": {"+2": -0.18, "+1": 0.2, "0": 0.59}, "formation_energy_with_fermi_level_in_mid_gap_eV": 0.21, "growth_for_these_energies": {"favours_the_defect": "most", "chemical_potentials_from_elements_at_0_K_eV": {"S": -0.4}, "in_equilibrium_with": ["elemental Hg"]}, "opposite_growth": {"chemical_potentials_from_elements_at_0_K_eV": {"S": 0.0}, "in_equilibrium_with": ["elemental S"], "adds_to_formation_energy_eV": 0.4}}, "ground_state": {"method": "r²SCAN+rVV10", "program": "our DFT code", "energy_above_hull_meV_per_atom": 42, "magnetic_order": "none"}, "notes_on_the_results": {"notes": ["Charges from +2 to 0 were calculated, in a supercell of 54 atoms whose images lie 12.5 Å apart. There, at one mean-value k-point, away from Γ, VASP relaxed seven defect structures with PBEsol, and then, with r²SCAN+rVV10, the best at each charge that the defect held. A relaxation stops, often at its first step in the second functional, once it is predicted to gain under 4 meV more in the first or 8 meV in the second, and that gain is counted. One that runs out of steps may have up to 50 meV left. The size correction (after Kumagai and Oba) uses a static permittivity of 18.9, from our DFT code's perturbation theory with r²SCAN. That functional gives this crystal next to no gap, so the permittivity is a rough one, from a coarse k-mesh that avoids the points of high symmetry, and with the response to a field in HSE06.", "Aligned by the mean electrostatic potential, HSE06's valence-band top lies 0.32 eV below r²SCAN+rVV10's, and its conduction-band bottom 0.07 eV above r²SCAN+rVV10's, whose gap is 0.00 eV with the supercell's settings. Since its bands meet or nearly do, r²SCAN+rVV10's edges needn't be the same states as HSE06's, so whatever rests on them is rough. Spin–orbit coupling is left out, and may narrow that gap by up to a few tenths of an eV. Unless it is said below, a deep level stays put while those edges move, so its depth changes by that edge's shift.", "The level (+2/+1) is shallow: no deeper state of its electron was found by a search that began in PBEsol, and a hydrogen-like model with a calculated band mass of 0.078 free-electron masses binds it by roughly 0.012 eV. The level (+1/0) is shallow: no deeper state of its electron was found by a search that began in PBEsol, and a hydrogen-like model with a calculated band mass of 0.078 free-electron masses binds it by under 0.01 eV.", "At a charge of +2, its 4 nearest Hg (at first 2.55 Å away) move about 0.6 Å outwards.", "At a charge of 0 it or the atoms near it can rearrange, but the best such structure that was found misses being stable by 0.44 eV where it comes nearest: its 4 nearest Hg (at first 2.55 Å away) move by up to 0.5 Å outwards and 0.8 Å inwards.", "No run was made at a negative charge, since the search stops where PBEsol shows no level of the defect's own for more electrons, so such a state isn't ruled out.", "With the Fermi level less than 0.09 eV above the valence-band top its energy is below zero, so it would form until it had pushed the Fermi level back.", "With so narrow a gap in r²SCAN the bands are far from parabolic, so the band mass is rough, and so is a shallow level's depth.", "The remaining notes are on the crystal's structure and ground state.", "The crystal lies 42 meV per atom above another structure of this formula, a measured one (COD 9012082) in space group P3_221.", "The ground state's bands, in r²SCAN+rVV10, touch or overlap only slightly, and that functional can close a real gap."]}, "run_times": {"this_property": ["Our DFT code, r²SCAN single point, 2 runs (2 atoms): 3 s (6×6×6 k-mesh) and 6 s (16×16×16 k-mesh) on 4 vCPUs (AMD EPYC).", "Our DFT code, r²SCAN single point with band energies, 4 runs (2 atoms): from 3 s (1,024 k-points, bands at 2 k-points) to 8 s (1,024 k-points, bands at 413 k-points) on 4 vCPUs (AMD EPYC), summing to 21 s.", "Our DFT code, HSE06 single point (2 atoms, 7×7×7 k-mesh): 6 s on 16 vCPUs (AMD EPYC).", "Our DFT code, HSE06 single point with band energies, 2 runs (2 atoms, 7×7×7 k-mesh, bands at 2 k-points): 10 to 11 s each on 16 vCPUs (AMD EPYC).", "Our DFT code, r²SCAN DFPT permittivity and Born charges with their ground state, stopped by an error (2 atoms, 6×6×6 k-mesh): 4 s on 16 vCPUs (AMD EPYC).", "Our DFT code, HSE06 DFPT permittivity and Born charges with their ground state (2 atoms, 6×6×6 k-mesh): 3.8 min on 16 vCPUs (AMD EPYC).", "Our DFT code, r²SCAN DFPT Γ-point phonons with their ground state (2 atoms, 6×6×6 k-mesh): 19 s on 4 vCPUs (AMD EPYC).", "pydefect, finite-size charge corrections, 5 runs: 2 to 3 s each on 4 vCPUs, summing to 14 s.", "Its runs, timed or not, include those on the perfect crystal, and any on an element, but not those behind its hull of competing phases."]}}